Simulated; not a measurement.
{"formula": "Ba5Bi2", "space_group": "C2/c", "property": "effective masses", "method": {"name": "r²SCAN+rVV10 without spin–orbit coupling or phonons, as the bare bands' conductivity masses, averaged over each edge's carriers at 300 K", "program": "The DFT code and BoltzTraP2 26.3.1", "known_error": "We have no test on magnets, whose masses depend strongly on the functional."}, "notes": ["A carrier's mass is the harmonic mean over directions.", "The distance to the next band is the least at one k-point, among the states within 0.1 eV of the edge.", "A density-of-states mass is that of one band with both spins which would hold as many carriers.", "The moments are held in their order, which a real crystal may have lost at 300 K. Another order, even of nearly the same energy, can halve or double a heavy mass.", "Coordinates of k are in the reciprocal axes of the conventional cell.", "The remaining notes are on the crystal's structure and ground state.", "Without spin–orbit coupling, the gap in r²SCAN+rVV10 of a compound of Pb, Bi or Po can be far wider than the real one, as it is in PbTe and Bi₂Te₃.", "r²SCAN+rVV10 can choose the wrong magnetic order, or give one to a crystal that really has none."], "caution": "The crystal's structure or ground state is in some doubt; see the notes after the results.", "structure": {"cell": {"a": 18.917, "b": 7.81, "c": 9.388, "beta": 97.6}, "sites": [["Ba", "4e", 0, 0.1076, 0.25], ["Ba", "8f", 0.0887, 0.385, 0.925], ["Ba", "8f", 0.2222, 0.0838, 0.3194], ["Bi", "8f", 0.1067, 0.1863, 0.5861]], "relaxed_in": "r²SCAN+rVV10", "starting_structure": "a calculated one from the Alexandria database"}, "values": {"electron_mass_mₑ": 1.4, "electron_masses_by_direction_mₑ": {"at 8° from a": 1.1, "along b": 1.5, "at 8° from the normal to the ab plane": 2.1}, "electron_density_of_states_mass_mₑ": 2.4, "effective_density_of_conduction_states_at_300_K_per_cm3": 9.5e+19, "conduction_bottom_at": "near k = (0.04, 0.29, −0.04)", "distance_to_the_next_conduction_band_of_its_spin_eV": 0.0, "distance_to_the_conduction_bottom_of_the_other_spin_eV": 0.03, "hole_mass_mₑ": 1.3, "hole_masses_by_direction_mₑ": {"at 8° from [101]": 1.0, "along b": 1.3, "at 28° from c": 1.6}, "hole_density_of_states_mass_mₑ": 1.9, "effective_density_of_valence_states_at_300_K_per_cm3": 6.5e+19, "valence_top_at": "near k = (0.06, 0.17, −0.28)", "distance_to_the_next_valence_band_of_its_spin_eV": 0.0, "distance_to_the_valence_top_of_the_other_spin_eV": 0.1}, "ground_state": {"method": "r²SCAN+rVV10", "program": "dft", "energy_above_hull_meV_per_atom": 27, "magnetic_order": "ferrimagnetic", "kind_of_order_is_decided_in_this_method": false}, "notes_on_the_results": {"notes": ["The remaining notes are on the crystal's structure and ground state.", "The magnetic order is undecided, since a rougher run with opposed spins, which are slight within the atomic spheres, ended near or below parallel spins and wasn't followed up.", "In its magnetic order, a distortion shifts atoms by up to 0.04 Å, which is averaged out in the structure that is given."]}, "run_times": {"this_property": ["r²SCAN+rVV10 single point with band energies, 7 runs (14 atoms, 160 k-points, spin-polarised): from 61 s (bands at 2 k-points) to 4.1 min (bands at 320 k-points) on 16 vCPUs (AMD EPYC), summing to 19 min.", "BoltzTraP2, band interpolation and Boltzmann transport (14 atoms, 16 bands, 569 irreducible k-points): 29 s on 4 vCPUs (AMD EPYC).", "Together these used 5.2 vCPU-hours."]}}